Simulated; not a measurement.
{"series": "Zr(cyclo[C(CH2)CHCHCHCH])(CH3O)(MeCp)(CH3)* → Zr(CH3O)(MeCp)(CH3)* + cyclo[C(CH2)CHCHCHCH]* (MeCp is methylcyclopentadienyl, C6H7), on the clean faces of conductors", "what_changes": "the face", "about": "These values are gathered from the members' own records, and the series may have further members that aren't given here. A pair of members is compared in the methods that have both. The methods disagree on it if two put it in opposite orders, each by more than any stated margin, and it's otherwise too close to tell if one is within that margin. Signs are counted likewise. A percentage is null where the mean size is within the margin. Agreement between methods doesn't show that they're right.", "quantities": [{"quantity": "the reaction's energy, in eV", "methods_and_checks": ["Plane-wave PAW DFT. rev-vdW-DF2 made the structures and vibrations, from starts that learned potentials proposed, and r²SCAN+rVV10, optB88-vdW and RPBE are single points on those structures. optB88-vdW is close kin to rev-vdW-DF2, so their agreement shows little, and RPBE has no dispersion, so it binds large fragments too weakly. A star marks what is adsorbed. Each fragment is alone in its cell on a clean face, where a film that grows is crowded and rough. Energies are electronic, with no zero-point energy unless they say so. Against 9 binding energies of H, O and small molecules on Ru, Rh and Ir, derived from measurements, the mean absolute error was 0.33 eV (29% of the mean size) in rev-vdW-DF2, 0.49 (43%) in r²SCAN+rVV10, 0.33 (29%) in optB88-vdW and 0.29 (25%) in RPBE. In rev-vdW-DF2, all of them were too strong. RPBE's error is mostly that of NH₃ and two alkanes, which it binds too weakly or not at all. In rev-vdW-DF2, 7 differences between them of over 0.2 eV (0.61 on average) were 25% off, and 100% had the right sign. So rev-vdW-DF2 missed our pass mark (0.2 eV and 25%, with differences under 50% off and 85% right in sign). Trends between faces are barely tested. No measured case had a halogen, a precursor or a large ligand, or was on Mo or a compound. In all 26 whole reactions that were checked against tabulated enthalpies (of metal halides, carbonyls and RuO₄), all four methods put the way from the gaseous precursor to the film too far uphill, by a mean 1.6 to 1.9 eV a molecule (47% to 57% of the mean size). Their spread doesn't show this error, and how it's shared among the steps is unknown."], "members": [{"member": "D0₂₃-ZrAl₃(110)", "rev-vdW-DF2": -0.41, "r²SCAN+rVV10": -0.41, "optB88-vdW": -0.23, "RPBE": -0.28}, {"member": "ZrSi₂(021)", "rev-vdW-DF2": -1.09, "r²SCAN+rVV10": -1.16, "optB88-vdW": -0.89, "RPBE": 0.06}], "agreement": {"margin": 0.05, "all methods but RPBE": {"on_each_member's_sign": {"agree": 2, "disagree": 0}, "on_each_pair's_order": {"agree": 1, "disagree": 0}}, "all methods": {"on_each_member's_sign": {"agree": 1, "disagree": 1}, "on_each_pair's_order": {"agree": 0, "disagree": 1}}, "r²SCAN+rVV10 against rev-vdW-DF2": {"on_each_member's_sign": {"agree": 2, "disagree": 0}, "on_each_pair's_order": {"agree": 1, "disagree": 0}, "mean_difference": -0.035, "mean_absolute_difference_as_percent_of_the_mean_size": 4.7, "mean_absolute_difference_in_changes_between_members_as_percent_of_their_mean_size": 10.3}, "optB88-vdW against rev-vdW-DF2": {"on_each_member's_sign": {"agree": 2, "disagree": 0}, "on_each_pair's_order": {"agree": 1, "disagree": 0}, "mean_difference": 0.19, "mean_absolute_difference_as_percent_of_the_mean_size": 25.3, "mean_absolute_difference_in_changes_between_members_as_percent_of_their_mean_size": 2.9}, "RPBE against rev-vdW-DF2": {"on_each_member's_sign": {"agree": 1, "disagree": 1}, "on_each_pair's_order": {"agree": 0, "disagree": 1}, "mean_difference": 0.64, "mean_absolute_difference_as_percent_of_the_mean_size": 85.3, "mean_absolute_difference_in_changes_between_members_as_percent_of_their_mean_size": 150.0}}}, {"quantity": "the barrier, as the rise from the reactants to the highest of them, the top and the products, in eV", "methods_and_checks": ["Plane-wave PAW DFT. rev-vdW-DF2 made the structures and vibrations, from starts that learned potentials proposed, and r²SCAN+rVV10, optB88-vdW and RPBE are single points on those structures. optB88-vdW is close kin to rev-vdW-DF2, so their agreement shows little, and RPBE has no dispersion, so it binds large fragments too weakly. A star marks what is adsorbed. Each fragment is alone in its cell on a clean face, where a film that grows is crowded and rough. Energies are electronic, with no zero-point energy unless they say so. Against 15 barriers of small molecules on Ru, Rh, Ir and NiAl, derived from measurements (three are those of functionals that match molecular beams, one of them RPBE), the mean absolute error was 0.41 eV (46% of the mean size) in rev-vdW-DF2, 0.50 (55%) in r²SCAN+rVV10, 0.35 (39%) in optB88-vdW and 0.16 (18%) in RPBE. On average rev-vdW-DF2 put the 7 from the gas 0.56 eV (77%) too low, the 5 splittings on the surface 0.29 eV (31%) too low and the 3 recombinations 0.28 eV (22%) too high. In rev-vdW-DF2, 29 differences between them of over 0.2 eV (0.87 on average) were 58% off, and 86% had the right sign. So rev-vdW-DF2 missed our pass mark (0.2 eV and 25%, with differences under 50% off and 85% right in sign). RPBE met it. Trends between faces are barely tested. No measured case had a halogen, a precursor or a large ligand, or was on Mo or a silicide. In all 26 whole reactions that were checked against tabulated enthalpies (of metal halides, carbonyls and RuO₄), all four methods put the way from the gaseous precursor to the film too far uphill, by a mean 1.6 to 1.9 eV a molecule (47% to 57% of the mean size). Their spread doesn't show this error, and how it's shared among the steps is unknown."], "members": [{"member": "D0₂₃-ZrAl₃(110)", "note": "The saddle's mode hardly changes the reacting Zr–C distance, so it's mainly another motion, such as a turn, a slide or an approach to the slab.", "rev-vdW-DF2": 1.17, "r²SCAN+rVV10": 1.19, "optB88-vdW": 1.27, "RPBE": 1.62}, {"member": "ZrSi₂(021)", "r²SCAN+rVV10": 1.4, "optB88-vdW": 1.43, "RPBE": 1.66}]}]}